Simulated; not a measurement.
{"formula": "SrMg3Rh", "space_group": "P2_1/m", "property": "relaxed structure and formation energy", "method": {"name": "r²SCAN", "program": "dft", "known_error": "On alloys and other crystals with few anions or none in our tests, it missed measured formation enthalpies by 0.05 eV per atom and volumes by 1.5% on average. Its competing phases and elements may have used any of our builds. Put on one zero, their energies agreed within 0.13 meV per atom in nine of ten, but about one magnetic run in fifty ended in another state."}, "notes": ["A learned potential took the relaxation's first steps, and DFT finished it. No distortion of lower symmetry was looked for, except any that an order of spins or orbitals brings, so the crystal may be unstable against one.", "The hull is built from a list of measured and predicted phases of these elements, in the same method. Most of those were relaxed by a learned potential and then loosely by DFT, which in a few left the potential's cell as it was.", "In our tests the cohesive energies of 22 transition metals missed by 0.4 eV per atom on average, and a compound carries its elements' errors in proportion.", "The states at the Fermi level are averaged over about 0.1 eV.", "A label such as Mg1 counts that element's sites, in the structure's order.", "The formation energy is relative to fcc Sr (ferromagnetic in r²SCAN, unlike the real metal; the moments lower that metal by about 8 meV per Sr atom), hcp Mg and fcc Rh.", "Our list of phases has no other structure of this formula, so none was compared."], "structure": {"cell": {"a": 5.864, "b": 6.247, "c": 7.263, "beta": 113.15}, "sites": [["Sr", "2e", 0.0649, 0.25, 0.3774], ["Mg", "2e", 0.0329, 0.25, 0.8645], ["Mg", "4f", 0.4669, 0.5043, 0.2101], ["Rh", "2e", 0.636, 0.25, 0.5335]], "relaxed_in": "r²SCAN", "before_relaxation": {"source": "a calculated one from the Alexandria database", "space_group": "P2_1/m", "cell": {"a": 5.89, "b": 6.227, "c": 7.319, "beta": 112.86}, "sites": [["Sr", "2e", 0.0687, 0.25, 0.3782], ["Mg", "2e", 0.0363, 0.25, 0.8664], ["Mg", "4f", 0.4707, 0.5031, 0.2099], ["Rh", "2e", 0.6397, 0.25, 0.5359]]}}, "values": {"formation_energy_eV_per_atom": -0.209, "energy_above_hull_meV_per_atom": 84, "cohesive_energy_eV_per_atom": 2.68, "band_gap_eV": 0.0, "states_at_fermi_level_per_eV_per_atom": 0.52, "unenhanced_sommerfeld_coefficient_mJ_per_K2_per_mol_of_atoms": 1.22, "density_g_per_cm3": 3.58, "volume_Å3_per_atom": 24.46, "magnetic_order": "none", "dimensions_of_bonding": 3, "is_polar": false, "nearest_neighbours_Å": {"Mg–Rh": 2.61, "Sr–Rh": 3.08}, "neighbours": {"Sr": "4 Rh (1 at 3.08, 1 at 3.14 and 2 at 3.52 Å), 10 Mg at 3.44 to 3.66 Å and 2 Sr at 3.82 Å", "Mg1": "1 Rh at 2.61 Å, 6 Mg (2 at 3.16, 2 at 3.21 and 2 at 3.54 Å) and 4 Sr (2 at 3.52, 1 at 3.62 and 1 at 3.66 Å)", "Mg2": "2 Rh at 2.66 and 2.68 Å (81° apart), 6 Mg at 3.07 to 3.54 Å and 3 Sr (1 at 3.44, 1 at 3.52 and 1 at 3.60 Å)", "Rh": "5 Mg (1 at 2.61, 2 at 2.66 and 2 at 2.68 Å), 4 Sr (1 at 3.08, 1 at 3.14 and 2 at 3.52 Å) and 2 Rh at 3.45 Å"}, "lowest_mixture_of_other_formulas": [{"formula": "SrMg2Rh", "space_group": "Cmcm", "share_of_atoms": 0.4, "formation_energy_eV_per_atom": -0.328, "structure_is_from": "OQMD"}, {"formula": "Mg2Rh", "space_group": "I4/mmm", "share_of_atoms": 0.3, "formation_energy_eV_per_atom": -0.429, "structure_is_from": "the Materials Project"}, {"formula": "SrMg2", "space_group": "P6_3/mmc", "share_of_atoms": 0.3, "formation_energy_eV_per_atom": -0.111, "structure_is_from": "the Materials Project"}], "energy_above_that_mixture_meV_per_atom": 84}, "notes_on_the_results": {"notes": ["No lower state came from starting with parallel or opposed spins."]}, "run_times": {"relaxation_and_ground_state": ["The learned potential PET-MAD, first guess at the structure, which DFT may not use (10 atoms): 12 s on 4 vCPUs (Intel Xeon).", "r²SCAN single point, 4 runs (10 atoms): from 9 s (144 k-points, light settings) to 21 s (48 k-points, spin-polarised) on 4 vCPUs (Intel Xeon), summing to 55 s.", "r²SCAN single point, 8 runs: from 8 s (10 atoms, 350 k-points) to 16 s (20 atoms, 72 k-points, spin-polarised, light settings) on 16 vCPUs, summing to 91 s.", "r²SCAN relaxation (10 atoms, 160 k-points, 5 steps): 10 s on 16 vCPUs (Intel Xeon).", "r²SCAN single point with band energies (10 atoms, 192 k-points, bands at 272 k-points): 11 s on 16 vCPUs (AMD EPYC).", "Together these used 34 vCPU-minutes."]}}